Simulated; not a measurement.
{"material": "Si₀.₆₂₅Ge₀.₃₇₅/Si₀.₈₁₂₅Ge₀.₁₈₇₅ on Ge(001)", "family": "junctions of silicon, germanium and tin", "design": {"substrate": "Ge", "face": "001", "first": "Si0.625Ge0.375", "second": "Si0.8125Ge0.1875"}, "junction": "Si₀.₆₂₅Ge₀.₃₇₅/Si₀.₈₁₂₅Ge₀.₁₈₇₅ on Ge(001)", "substrate": "Ge", "face": "001", "method": "VASP. Each layer is strained to the substrate's lattice and relaxed in r²SCAN+rVV10. Its band edges are HSE06's, plus the shift that spin–orbit coupling gives the valence edge in r²SCAN. A superlattice of the two, relaxed in r²SCAN, lines them up. An alloy's conduction edge is the centre of its lowest unfolded valley. Its valence edge comes from the centre of its cell's three top levels, split again by the standard three-band formula, with its parents' calculated splitting under this strain and the cell's own strength of spin–orbit coupling.", "check_against_measurements": {"summary": "Against 19 measured junctions on (001), the barrier for holes missed by 0.10 eV on average, which passed narrowly. Most were measured by only one laboratory each, 17 have pure silicon as one side, and only three differ in tin, by up to 10%. The four barriers for electrons all join silicon to alloys with at most 35% germanium, so those in germanium-rich or tin alloys are unchecked, as are junctions of germanium with its tin alloys, the (110) face and the gaps.", "properties": {"barrier for holes": {"bar": "met", "least_change_taken_as_resolved": "0.2 eV"}, "barrier for electrons": {"bar": "missed, with only four measured junctions against the six needed, though those were 0.05 eV off on average", "least_change_taken_as_resolved": "0.2 eV"}}}, "limits": "The atoms are at rest and the interfaces abrupt. Each layer is taken as coherent and uniform, whether or not it could be grown so. This method's gaps are mostly too small, by up to about 0.3 eV in cubic III–V compounds, 0.5 in cubic II–VI ones and 0.9 in ZnO, so it can close a narrow gap that is really open. Against the centre of the top levels in cells of 256 atoms, in r²SCAN without spin–orbit coupling, an alloy's valence edge was mostly within 0.04 eV, but up to 0.12 too low in alloys of very unlike anions, whose highest, partly localised level lay up to 0.18 above it. The small cell also mixes the valleys, so the conduction edge can lie 0.3 eV above the cell's lowest level, and is then uncertain by about 0.1.", "definition": "A barrier is the step in energy that a carrier meets in passing from the first layer into the second, as the mean of the superlattice's two interfaces. For electrons it is the second layer's conduction edge less the first's, and for holes the first layer's valence edge less the second's.", "barriers_eV": {"HSE06": {"electrons": -0.171, "holes": 0.075}, "HSE06 with spin–orbit coupling": {"electrons": -0.171, "holes": 0.082}}, "alignment_as_calculated": "of type II, with electrons in the second layer and holes in the first, whose edges lie 0.43 eV apart, though its smaller barrier is near enough to zero for the method's error to change the type", "first_layer": {"material": "Si0.625Ge0.375", "cell": "one special quasirandom structure of 32 atoms", "unstrained_a_by_Vegards_law_A": 5.514, "mean_strain_in_plane_percent": 2.47, "strain_along_growth_axis_percent": -2.09, "mean_tensile_stress_in_plane_GPa": 4.1, "mean_bond_lengths_A": {"Ge–Ge": 2.461, "Si–Ge": 2.419, "Si–Si": 2.384}, "band_gap_eV": {"HSE06": 0.614, "HSE06 with spin–orbit coupling": 0.602}, "HSE06_valleys_above_conduction_edge_eV": {"Δ": [0.44, 0.43, 0.0], "X": [0.53, 0.51, 0.18], "L": [0.66, 0.67, 0.66, 0.66], "Γ": [1.73]}, "splitting_of_top_two_valence_bands_from_its_parents_under_this_strain_eV": 0.281, "small_cells_own_highest_level_above_the_valence_edge_eV": -0.002, "structure_before_relaxing": {"cell_A": [[7.99, 0.0, 0.0], [0.0, 7.99, 0.0], [0.0, 0.0, 10.778]], "symbols": ["Si", "Si", "Si", "Si", "Si", "Si", "Si", "Ge", "Si", "Si", "Si", "Si", "Si", "Si", "Ge", "Ge", "Ge", "Si", "Si", "Si", "Ge", "Si", "Ge", "Ge", "Ge", "Ge", "Ge", "Si", "Ge", "Ge", "Si", "Si"], "positions_A": [[0.0, 0.0, 0.674], [1.998, 0.0, 2.021], [1.998, 1.998, 3.368], [0.0, 1.998, 4.716], [0.0, 0.0, 6.063], [1.998, 0.0, 7.41], [1.998, 1.998, 8.757], [0.0, 1.998, 10.105], [0.0, 3.995, 0.674], [1.998, 3.995, 2.021], [1.998, 5.993, 3.368], [0.0, 5.993, 4.716], [0.0, 3.995, 6.063], [1.998, 3.995, 7.41], [1.998, 5.993, 8.757], [0.0, 5.993, 10.105], [3.995, 0.0, 0.674], [5.993, 0.0, 2.021], [5.993, 1.998, 3.368], [3.995, 1.998, 4.716], [3.995, 0.0, 6.063], [5.993, 0.0, 7.41], [5.993, 1.998, 8.757], [3.995, 1.998, 10.105], [3.995, 3.995, 0.674], [5.993, 3.995, 2.021], [5.993, 5.993, 3.368], [3.995, 5.993, 4.716], [3.995, 3.995, 6.063], [5.993, 3.995, 7.41], [5.993, 5.993, 8.757], [3.995, 5.993, 10.105]]}, "structure_after_relaxing": {"cell_A": [[7.99, 0.0, 0.0], [0.0, 7.99, 0.0], [0.0, 0.0, 10.797]], "symbols": ["Si", "Si", "Si", "Si", "Si", "Si", "Si", "Ge", "Si", "Si", "Si", "Si", "Si", "Si", "Ge", "Ge", "Ge", "Si", "Si", "Si", "Ge", "Si", "Ge", "Ge", "Ge", "Ge", "Ge", "Si", "Ge", "Ge", "Si", "Si"], "positions_A": [[0.008, 0.004, 0.729], [1.972, -0.007, 2.062], [1.987, 1.993, 3.374], [0.004, 1.99, 4.73], [0.008, -0.002, 6.07], [1.971, 0.024, 7.406], [1.982, 1.993, 8.725], [0.039, 1.991, 10.151], [0.029, 3.993, 0.702], [1.972, 4.003, 2.059], [1.983, 5.997, 3.38], [0.038, 5.998, 4.751], [0.028, 3.995, 6.043], [1.971, 3.97, 7.405], [2.008, 5.997, 8.746], [-0.019, 6.001, 10.157], [3.988, -0.022, 0.706], [6.019, 0.025, 2.043], [6.003, 1.972, 3.4], [3.991, 1.988, 4.676], [3.986, 0.003, 6.061], [6.018, -0.029, 7.402], [6.009, 1.972, 8.751], [3.959, 1.99, 10.093], [3.966, 4.019, 0.676], [6.019, 3.968, 2.04], [6.008, 6.018, 3.408], [3.959, 6.0, 4.698], [3.964, 3.99, 6.032], [6.018, 4.026, 7.401], [5.982, 6.019, 8.773], [4.012, 6.002, 10.101]]}}, "second_layer": {"material": "Si0.8125Ge0.1875", "cell": "one special quasirandom structure of 32 atoms", "unstrained_a_by_Vegards_law_A": 5.473, "mean_strain_in_plane_percent": 3.23, "strain_along_growth_axis_percent": -2.65, "mean_tensile_stress_in_plane_GPa": 5.3, "mean_bond_lengths_A": {"Ge–Ge": 2.467, "Si–Ge": 2.422, "Si–Si": 2.388}, "band_gap_eV": {"HSE06": 0.518, "HSE06 with spin–orbit coupling": 0.513}, "HSE06_valleys_above_conduction_edge_eV": {"Δ": [0.54, 0.54, 0.0], "X": [0.61, 0.62, 0.19], "L": [0.9, 0.89, 0.89, 0.9], "Γ": [2.26]}, "splitting_of_top_two_valence_bands_from_its_parents_under_this_strain_eV": 0.383, "small_cells_own_highest_level_above_the_valence_edge_eV": -0.007, "structure_before_relaxing": {"cell_A": [[7.99, 0.0, 0.0], [0.0, 7.99, 0.0], [0.0, 0.0, 10.623]], "symbols": ["Si", "Si", "Si", "Si", "Si", "Si", "Ge", "Si", "Si", "Ge", "Si", "Si", "Si", "Si", "Si", "Si", "Si", "Ge", "Ge", "Si", "Si", "Si", "Si", "Ge", "Si", "Si", "Si", "Si", "Si", "Si", "Si", "Ge"], "positions_A": [[0.0, 0.0, 0.664], [1.998, 0.0, 1.992], [1.998, 1.998, 3.32], [0.0, 1.998, 4.648], [0.0, 0.0, 5.976], [1.998, 0.0, 7.304], [1.998, 1.998, 8.631], [0.0, 1.998, 9.959], [0.0, 3.995, 0.664], [1.998, 3.995, 1.992], [1.998, 5.993, 3.32], [0.0, 5.993, 4.648], [0.0, 3.995, 5.976], [1.998, 3.995, 7.304], [1.998, 5.993, 8.631], [0.0, 5.993, 9.959], [3.995, 0.0, 0.664], [5.993, 0.0, 1.992], [5.993, 1.998, 3.32], [3.995, 1.998, 4.648], [3.995, 0.0, 5.976], [5.993, 0.0, 7.304], [5.993, 1.998, 8.631], [3.995, 1.998, 9.959], [3.995, 3.995, 0.664], [5.993, 3.995, 1.992], [5.993, 5.993, 3.32], [3.995, 5.993, 4.648], [3.995, 3.995, 5.976], [5.993, 3.995, 7.304], [5.993, 5.993, 8.631], [3.995, 5.993, 9.959]]}, "structure_after_relaxing": {"cell_A": [[7.99, 0.0, 0.0], [0.0, 7.99, 0.0], [0.0, 0.0, 10.656]], "symbols": ["Si", "Si", "Si", "Si", "Si", "Si", "Ge", "Si", "Si", "Ge", "Si", "Si", "Si", "Si", "Si", "Si", "Si", "Ge", "Ge", "Si", "Si", "Si", "Si", "Ge", "Si", "Si", "Si", "Si", "Si", "Si", "Si", "Ge"], "positions_A": [[0.024, -0.006, 0.645], [1.991, -0.001, 2.008], [1.994, 1.973, 3.356], [0.026, 1.997, 4.693], [-0.003, -0.008, 5.988], [1.99, -0.029, 7.301], [1.97, 2.001, 8.632], [-0.026, 1.998, 10.0], [-0.026, 4.003, 0.645], [1.99, 3.995, 2.008], [1.994, 6.017, 3.354], [-0.003, 5.992, 4.665], [0.005, 4.002, 5.988], [1.99, 4.024, 7.301], [1.972, 5.989, 8.633], [0.003, 5.993, 9.973], [3.972, -0.007, 0.687], [6.0, -0.03, 1.993], [5.995, 2.024, 3.358], [3.969, 1.997, 4.695], [3.998, -0.008, 6.0], [6.001, -0.001, 7.316], [6.019, 1.994, 8.634], [4.022, 1.998, 10.003], [4.02, 4.004, 0.686], [5.999, 4.024, 1.994], [5.996, 5.968, 3.354], [3.998, 5.992, 4.667], [3.991, 4.002, 6.0], [6.001, 3.996, 7.316], [6.018, 5.996, 8.633], [3.992, 5.993, 9.975]]}}, "superlattice_before_relaxing": {"cell_A": [[7.99, 0.0, 0.0], [0.0, 7.99, 0.0], [0.0, 0.0, 32.18]], "symbols": ["Si", "Si", "Si", "Si", "Si", "Si", "Si", "Ge", "Si", "Si", "Si", "Si", "Si", "Si", "Ge", "Ge", "Ge", "Si", "Si", "Si", "Ge", "Si", "Ge", "Ge", "Ge", "Ge", "Ge", "Si", "Ge", "Ge", "Si", "Si", "Si", "Si", "Si", "Si", "Si", "Si", "Si", "Si", "Ge", "Si", "Si", "Si", "Ge", "Ge", "Ge", "Si", "Si", "Si", "Si", "Si", "Si", "Si", "Ge", "Si", "Si", "Ge", "Si", "Si", "Si", "Si", "Si", "Si", "Si", "Ge", "Ge", "Si", "Si", "Si", "Si", "Ge", "Si", "Si", "Si", "Si", "Si", "Si", "Si", "Ge", "Si", "Si", "Si", "Si", "Si", "Ge", "Si", "Si", "Si", "Ge", "Ge", "Si", "Si", "Si", "Si", "Si"], "positions_A": [[0.008, 0.004, 0.729], [1.972, 7.983, 2.062], [1.987, 1.993, 3.374], [0.004, 1.99, 4.73], [0.008, 7.988, 6.07], [1.971, 0.024, 7.406], [1.982, 1.993, 8.725], [0.039, 1.991, 10.151], [0.029, 3.993, 0.702], [1.972, 4.003, 2.059], [1.983, 5.997, 3.38], [0.038, 5.998, 4.751], [0.028, 3.995, 6.043], [1.971, 3.97, 7.405], [2.008, 5.997, 8.746], [7.971, 6.001, 10.157], [3.988, 7.968, 0.706], [6.019, 0.025, 2.043], [6.003, 1.972, 3.4], [3.991, 1.988, 4.676], [3.986, 0.003, 6.061], [6.018, 7.962, 7.402], [6.009, 1.972, 8.751], [3.959, 1.99, 10.093], [3.966, 4.019, 0.676], [6.019, 3.968, 2.04], [6.008, 6.018, 3.408], [3.959, 6.0, 4.698], [3.964, 3.99, 6.032], [6.018, 4.026, 7.401], [5.982, 6.019, 8.773], [4.012, 6.002, 10.101], [0.008, 0.004, 11.526], [1.972, 7.983, 12.859], [1.987, 1.993, 14.171], [0.004, 1.99, 15.527], [0.029, 3.993, 11.499], [1.972, 4.003, 12.856], [1.983, 5.997, 14.177], [0.038, 5.998, 15.548], [3.988, 7.968, 11.503], [6.019, 0.025, 12.84], [6.003, 1.972, 14.197], [3.991, 1.988, 15.473], [3.966, 4.019, 11.473], [6.019, 3.968, 12.837], [6.008, 6.018, 14.205], [3.959, 6.0, 15.495], [0.024, 7.984, 16.841], [1.991, 7.99, 18.204], [1.994, 1.973, 19.551], [0.026, 1.997, 20.888], [7.988, 7.982, 22.183], [1.99, 7.961, 23.497], [1.97, 2.001, 24.828], [7.965, 1.998, 26.195], [7.964, 4.003, 16.841], [1.99, 3.995, 18.203], [1.994, 6.017, 19.549], [7.988, 5.992, 20.861], [0.005, 4.002, 22.184], [1.99, 4.024, 23.497], [1.972, 5.989, 24.828], [0.003, 5.993, 26.169], [3.972, 7.983, 16.882], [6.0, 7.961, 18.189], [5.995, 2.024, 19.554], [3.969, 1.997, 20.89], [3.998, 7.982, 22.196], [6.001, 7.99, 23.511], [6.019, 1.994, 24.83], [4.022, 1.998, 26.198], [4.02, 4.004, 16.882], [5.999, 4.024, 18.189], [5.996, 5.968, 19.55], [3.998, 5.992, 20.863], [3.991, 4.002, 22.196], [6.001, 3.996, 23.511], [6.018, 5.996, 24.828], [3.992, 5.993, 26.17], [0.024, 7.984, 27.497], [1.991, 7.99, 28.86], [1.994, 1.973, 30.208], [0.026, 1.997, 31.545], [7.964, 4.003, 27.497], [1.99, 3.995, 28.86], [1.994, 6.017, 30.206], [7.988, 5.992, 31.517], [3.972, 7.983, 27.538], [6.0, 7.961, 28.845], [5.995, 2.024, 30.21], [3.969, 1.997, 31.547], [4.02, 4.004, 27.538], [5.999, 4.024, 28.846], [5.996, 5.968, 30.206], [3.998, 5.992, 31.519]]}, "superlattice_after_relaxing": {"cell_A": [[7.99, 0.0, 0.0], [0.0, 7.99, 0.0], [0.0, 0.0, 32.18]], "symbols": ["Si", "Si", "Si", "Si", "Si", "Si", "Si", "Ge", "Si", "Si", "Si", "Si", "Si", "Si", "Ge", "Ge", "Ge", "Si", "Si", "Si", "Ge", "Si", "Ge", "Ge", "Ge", "Ge", "Ge", "Si", "Ge", "Ge", "Si", "Si", "Si", "Si", "Si", "Si", "Si", "Si", "Si", "Si", "Ge", "Si", "Si", "Si", "Ge", "Ge", "Ge", "Si", "Si", "Si", "Si", "Si", "Si", "Si", "Ge", "Si", "Si", "Ge", "Si", "Si", "Si", "Si", "Si", "Si", "Si", "Ge", "Ge", "Si", "Si", "Si", "Si", "Ge", "Si", "Si", "Si", "Si", "Si", "Si", "Si", "Ge", "Si", "Si", "Si", "Si", "Si", "Ge", "Si", "Si", "Si", "Ge", "Ge", "Si", "Si", "Si", "Si", "Si"], "positions_A": [[0.004, 0.002, 0.703], [1.967, 7.989, 2.053], [1.98, 1.988, 3.38], [0.002, 1.988, 4.737], [0.006, 7.986, 6.073], [1.97, 0.024, 7.408], [1.98, 1.993, 8.728], [0.04, 1.99, 10.163], [0.044, 3.993, 0.684], [1.966, 3.996, 2.072], [1.981, 6.001, 3.376], [0.038, 5.999, 4.75], [0.029, 3.996, 6.045], [1.97, 3.97, 7.406], [2.008, 5.997, 8.753], [7.971, 6.002, 10.171], [3.993, 7.992, 0.705], [6.024, 0.025, 2.04], [6.009, 1.973, 3.395], [3.993, 1.987, 4.671], [3.987, 0.003, 6.062], [6.018, 7.96, 7.406], [6.01, 1.97, 8.757], [3.957, 1.988, 10.097], [3.95, 3.993, 0.683], [6.024, 3.968, 2.027], [6.009, 6.017, 3.402], [3.958, 6.0, 4.694], [3.963, 3.989, 6.03], [6.019, 4.027, 7.404], [5.983, 6.02, 8.781], [4.013, 6.003, 10.107], [0.011, 0.005, 11.546], [1.977, 7.983, 12.884], [1.995, 2.005, 14.184], [0.007, 1.994, 15.525], [0.027, 3.993, 11.514], [1.977, 4.004, 12.861], [1.989, 5.986, 14.196], [0.035, 5.996, 15.552], [3.984, 7.967, 11.511], [6.013, 0.027, 12.848], [5.994, 1.965, 14.215], [3.987, 1.994, 15.516], [3.968, 4.019, 11.478], [6.014, 3.967, 12.856], [6.001, 6.026, 14.218], [3.96, 5.996, 15.533], [0.041, 7.994, 16.853], [2.001, 7.996, 18.211], [2.002, 1.975, 19.556], [0.023, 1.998, 20.876], [7.985, 7.981, 22.171], [1.989, 7.961, 23.488], [1.971, 2.003, 24.824], [7.963, 1.999, 26.19], [7.974, 3.992, 16.845], [2.002, 3.988, 18.199], [2.001, 6.014, 19.542], [7.984, 5.992, 20.841], [0.003, 4.004, 22.172], [1.99, 4.026, 23.488], [1.972, 5.99, 24.823], [0.001, 5.993, 26.161], [3.953, 7.992, 16.841], [5.988, 7.967, 18.162], [5.988, 2.024, 19.54], [3.972, 1.998, 20.892], [4.001, 7.981, 22.191], [6.002, 7.989, 23.506], [6.019, 1.995, 24.824], [4.025, 1.999, 26.2], [4.011, 3.994, 16.833], [5.989, 4.018, 18.164], [5.989, 5.968, 19.524], [4.001, 5.992, 20.856], [3.993, 4.004, 22.192], [6.002, 3.997, 23.506], [6.019, 5.996, 24.822], [3.994, 5.993, 26.169], [0.02, 7.982, 27.489], [1.984, 7.987, 28.85], [1.986, 1.966, 30.196], [0.038, 1.994, 31.563], [7.963, 4.005, 27.492], [1.984, 3.998, 28.862], [1.986, 6.024, 30.206], [7.999, 5.996, 31.554], [3.975, 7.982, 27.543], [6.007, 7.958, 28.855], [6.007, 2.026, 30.217], [3.96, 1.993, 31.514], [4.021, 4.006, 27.546], [6.006, 4.028, 28.853], [6.006, 5.967, 30.228], [3.988, 5.997, 31.507]]}, "run_times": ["r²SCAN+rVV10 relaxation of a strained layer in VASP, 2 runs (32 atoms): 745 to 1,120 s each on 16 vCPUs (Intel Xeon).", "r²SCAN and HSE06 levels of a strained layer in VASP, 2 runs (32 atoms): 601 to 1,381 s each on 16 vCPUs (AMD EPYC).", "r²SCAN levels of a strained layer, without and with spin–orbit coupling, in VASP, 2 runs (32 atoms): 301 to 457 s each on 16 vCPUs (Intel Xeon).", "r²SCAN relaxation of the superlattice in VASP (96 atoms): 360 s on 60 vCPUs (Intel Xeon)."]}